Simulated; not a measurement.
{"formula": "Ba2IrO6", "space_group": "Fm-3m", "property": "relaxed structure and formation energy", "method": {"name": "r²SCAN", "program": "Our DFT code, and our DFT code for spin–orbit coupling, in r²SCAN's locally collinear form", "known_error": "On oxides and halides in our tests, it missed measured formation enthalpies by 0.07 eV per atom and volumes by 1% on average. Its competing phases and elements may have used one too. Put on one zero, their energies agreed within 0.13 meV per atom in nine of ten, but about one magnetic run in fifty ended in another state."}, "notes": ["A learned potential took the relaxation's first steps, and DFT finished it. No distortion of lower symmetry was looked for, except any that an order of spins or orbitals brings, so the crystal may be unstable against one.", "The values with spin–orbit coupling rest on a further run, with no atom moved and the spins started along c. All the others leave it out. In our tests on six compounds, our DFT code and VASP differed by 0.01 eV per atom on average in the coupling's effect on the formation energy.", "The hull is built from a list of measured and predicted phases of these elements, in the same method. Most of those were relaxed by a learned potential and then loosely by DFT, which in a few left the potential's cell as it was.", "In our tests the cohesive energies of 22 transition metals missed by 0.4 eV per atom on average, and a compound carries its elements' errors in proportion.", "The states at the Fermi level are averaged over about 0.1 eV.", "The formation energy is relative to bcc Ba, fcc Ir and O₂ molecules.", "Without a U, r²SCAN can turn an insulating oxide or halide with moments into a metal.", "The magnetic orders were compared without spin–orbit coupling, which is strong on Ir, and can change which is lowest.", "r²SCAN can give a metal moments that are too large, or that the real one lacks, and can choose the wrong order."], "structure": {"cell": {"a": 8.176}, "sites": [["Ba", "8c", 0.25, 0.25, 0.25], ["Ir", "4a", 0, 0, 0], ["O", "24e", 0.2281, 0, 0]], "relaxed_in": "r²SCAN", "before_relaxation": {"source": "a calculated one, made by putting other elements into a structure from the Materials Project or the Crystallography Open Database and relaxing it with the learned potential PET-OMat", "space_group": "Fm-3m", "cell": {"a": 8.294}, "sites": [["Ba", "8c", 0.25, 0.25, 0.25], ["Ir", "4a", 0, 0, 0], ["O", "24e", 0.2282, 0, 0]]}}, "values": {"formation_energy_eV_per_atom": -1.747, "energy_above_hull_meV_per_atom": 93, "cohesive_energy_eV_per_atom": 4.88, "band_gap_eV": 0.0, "states_at_fermi_level_per_eV_per_atom": 0.47, "unenhanced_sommerfeld_coefficient_mJ_per_K2_per_mol_of_atoms": 1.1, "density_g_per_cm3": 6.84, "volume_Å3_per_atom": 15.18, "magnetic_order": "ferromagnetic", "kind_of_order_is_decided_in_this_method": true, "net_moment_μB_per_formula_unit": 0.81, "formation_energy_with_spin_orbit_eV_per_atom": -1.757, "band_gap_with_spin_orbit_eV": 0.0, "states_at_fermi_level_with_spin_orbit_per_eV_per_atom": 0.52, "dimensions_of_bonding": 3, "is_polar": false, "nearest_neighbours_Å": {"Ir–O": 1.87, "Ba–O": 2.9}, "neighbours": {"Ba": "12 O at 2.90 Å [BaO₁₂ cuboctahedron]", "Ir": "6 O at 1.87 Å [IrO₆ octahedron]", "O": "1 Ir at 1.87 Å and 4 Ba at 2.90 Å"}, "shortest_distances_of_other_pairs_Å": {"Ba–Ir": 3.54}, "lowest_mixture_of_other_formulas": [{"formula": "Ba2IrO5", "space_group": "Pnma", "share_of_atoms": 0.889, "formation_energy_eV_per_atom": -2.066, "structure_is_from": "Alexandria"}, {"formula": "O2", "space_group": "C2/m", "share_of_atoms": 0.111, "formation_energy_eV_per_atom": -0.028, "structure_is_from": "the Materials Project"}], "energy_above_that_mixture_meV_per_atom": 93}, "notes_on_the_results": {"notes": ["Another structure of this formula, one from Alexandria in space group P6_3mc, lies 20 meV per atom below the crystal. That structure has a formation energy of −1.767 eV per atom and 14.7 Å³ per atom, and is listed with 18 atoms in its primitive cell. On its own mesh of k-points, that structure's gap is zero in r²SCAN (a full calculation may find another magnetic order, and a gap that differs by about 1 eV).", "With spin–orbit coupling, Ir's spin density can point many ways within each atom, and r²SCAN has no unique form for that. The run with it takes the locally collinear form, which follows the spin's direction at each point. The gap and Ir's spin can depend strongly on that choice, and on the code. The projected form, which is our DFT code's default and takes only the spin along one axis, tends to give narrower gaps, and the multicollinear form wider ones. None is known to be the most accurate. We haven't tested this form's energies or densities of states against another code."]}, "run_times": {"relaxation_and_ground_state": ["The learned potential PET-MAD, first guess at the structure, which DFT may not use (9 atoms): 20 s on 4 vCPUs (Intel Xeon).", "Our DFT code, r²SCAN single point, 13 runs: from 5 s (9 atoms, 5×5×5 k-mesh, light settings) to 17 s (9 atoms, 864 k-points, spin-polarised) on 4 vCPUs (AMD EPYC), summing to 2.3 min.", "Our DFT code, r²SCAN single point (18 atoms, 432 k-points, spin-polarised): 21 s on 16 vCPUs (AMD EPYC).", "Our DFT code, r²SCAN relaxation, 2 runs (9 atoms, 7×7×7 k-mesh, spin-polarised): 10 s (5 steps) and 12 s (6 steps) on 16 vCPUs (AMD EPYC).", "Our DFT code, r²SCAN single point with band energies (9 atoms, 9×9×9 k-mesh, bands at 72 k-points, spin-polarised): 14 s on 16 vCPUs (AMD EPYC).", "Our DFT code, r²SCAN single point with band energies (9 atoms, 9×9×9 k-mesh, bands at 5 k-points, spin-polarised): 16 s on 4 vCPUs (AMD EPYC).", "Our DFT code, r²SCAN single point (9 atoms, 5×5×5 k-mesh, with the density of states on a finer mesh, spin-polarised): 94 s on 4 vCPUs (Intel Xeon).", "Our DFT code, r²SCAN+SOC single point (9 atoms, 5×5×5 k-mesh, with the density of states on a finer mesh): 4.8 min on 4 vCPUs (Intel Xeon).", "Together these used 52 vCPU-minutes."]}}